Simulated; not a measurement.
{"formula": "Sb(SO4)2", "space_group": "P-3m1", "property": "Bader charges", "method": {"name": "r²SCAN+rVV10, with Bader's analysis of the density", "program": "our DFT code", "known_error": "In our tests on over 100 crystals, our DFT code's and VASP's mean charges of an element differed by 0.01 e in the median, and by about 0.3 e at most, in perchlorates, where our DFT code's match a calculation with all the electrons."}, "notes": ["A Bader charge is not an oxidation state: in a salt it's usually smaller, and in an alloy it also counts how the atoms share the space.", "Our own script averages the atoms' charges, and gives any maximum of the density on a bond between two like atoms of a non-metal or metalloid to those atoms.", "Electrons between the atoms, as in an electride, count as an atom's unless the density has a maximum there.", "The values leave out spin–orbit coupling."], "caution": "The crystal's structure or ground state is in some doubt; see the notes after the results.", "structure": {"cell": {"a": 5.312, "c": 5.919}, "sites": [["Sb", "1a", 0, 0, 0], ["S", "2d", "1/3", "2/3", 0.3021], ["O", "2d", "1/3", "2/3", 0.5424], ["O", "6i", 0.1814, 0.8186, 0.21]], "relaxed_in": "r²SCAN+rVV10", "starting_structure": "a calculated one from the Alexandria database"}, "values": {"mean_charges_e": {"Sb": 2.79, "S": 4.07, "O": -1.37}, "mean_basin_volumes_Å3": {"Sb": 11.4, "S": 3.5, "O": 15.6}}, "ground_state": {"method": "r²SCAN+rVV10", "program": "our DFT code", "energy_above_hull_meV_per_atom": 101, "magnetic_order": "none"}, "notes_on_the_results": {"notes": ["The remaining notes are on the crystal's structure and ground state.", "Another structure of this formula, one from the Materials Project in space group Pbca, whose strongest bonds, judged by their lengths, form a three-dimensional network, lies 64 meV per atom below the crystal.", "The ground state's Fermi level lies about 1.2 eV above a gap of about 0.6 eV, with 1 electron between them for every 11 atoms, and about 0.4 eV below a gap of about 3.3 eV, with 1 hole between them for every 11 atoms.", "By the formula's charges, its Sb has a partly filled s shell, so in the real crystal those ions may split into two valences and open a gap. In our tests BaBiO₃, SrBiO₃ and BiO₂ were metals with one Bi site, but had gaps in lower forms with two."]}, "run_times": {"this_property": ["Our DFT code, r²SCAN+rVV10 single point with Bader charges (11 atoms, 900 k-points): 8 s on 16 vCPUs (AMD EPYC)."]}}